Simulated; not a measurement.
{"formula": "C16H12N2O5Zn", "space_group": "P2_1", "property": "spin–orbit splittings at the band edges", "method": {"name": "r²SCAN with spin–orbit coupling", "program": "dft", "known_error": "In our tests on 11 semiconductors with no atom heavier than tellurium, r²SCAN's split-off energies were typically 5% under the measured ones (in Carrier and Wei, arXiv:cond-mat/0403409), while its gaps are usually too narrow, and its spin splittings have had only one test against measurement (Sakano et al., arXiv:1205.3005)."}, "notes": ["The bands, and so the gap, were made self-consistent with spin–orbit coupling, with no atom moved.", "Coordinates of k are in the reciprocal axes of the conventional cell.", "The remaining notes are on the crystal's structure and ground state.", "The gap in r²SCAN+rVV10 is typically 20 to 30% too narrow, by our tests."], "caution": "The crystal's structure or ground state is in some doubt; see the notes after the results.", "structure": {"cell": {"a": 10.053, "b": 6.975, "c": 9.998, "beta": 93.51}, "sites": [["N", "2a", 0.1088, -0.0054, 0.1508], ["N", "2a", 0.3464, 0.9826, 0.0421], ["H", "2a", -0.0928, -0.004, 0.7295], ["H", "2a", 0.0001, 0.5011, 0.6841], ["H", "2a", 0.1291, 0.3199, 0.5822], ["H", "2a", 0.189, 0.6582, 0.5739], ["H", "2a", 0.2224, 0.497, 0.0681], ["H", "2a", 0.2212, 0.4981, 0.8152], ["H", "2a", 0.1269, 0.9838, 0.6271], ["H", "2a", 0.422, 0.4619, 0.1863], ["H", "2a", 0.4504, 0.4727, 0.9369], ["H", "2a", 0.3771, 0.9687, 0.6577], ["H", "2a", 0.5047, 0.8464, 0.3613], ["H", "2a", 0.476, 0.5623, 0.6143], ["Zn", "2a", 0.3056, 0.9843, 0.2456], ["C", "2a", 0.0067, 0.4975, 0.7927], ["C", "2a", -0.0087, -0.0073, 0.9324], ["C", "2a", -0.0004, -0.0098, 0.7906], ["C", "2a", 0.1305, 0.4956, 0.0051], ["C", "2a", 0.1296, 0.497, 0.8673], ["C", "2a", 0.1092, -0.0087, 0.0162], ["C", "2a", 0.1938, 0.3723, 0.5074], ["C", "2a", 0.2275, 0.5569, 0.5028], ["C", "2a", 0.1198, 0.9837, 0.7351], ["C", "2a", 0.2412, 0.2252, 0.4154], ["C", "2a", 0.236, 0.9853, 0.958], ["C", "2a", 0.3226, 0.6464, 0.4116], ["C", "2a", 0.2412, 0.9806, 0.8172], ["C", "2a", 0.3681, 0.9723, 0.7653], ["C", "2a", 0.52, 0.4696, 0.1477], ["C", "2a", 0.4648, 0.9751, -0.0095], ["O", "2a", 0.2191, 0.0509, 0.4405], ["O", "2a", 0.2772, 0.704, 0.2982], ["O", "2a", 0.2994, 0.2743, 0.3116], ["O", "2a", 0.44, 0.6695, 0.4596], ["O", "2a", 0.5058, 0.9693, 0.3121]], "relaxed_in": "r²SCAN+rVV10", "starting_structure": "a measured one from the Crystallography Open Database"}, "values": {"r²SCAN_gap_without_the_coupling_eV": 2.94, "r²SCAN_gap_with_the_coupling_eV": 2.94, "valence_top_at": "zone-boundary point k = (0, 0, 0.5)", "conduction_bottom_at": "near k = (0.5, 0.5, −0.08)", "valence_spin_splitting_meV": 0, "valence_spin_splitting_coefficient_α_eV_Å": "under 0.05", "conduction_spin_splitting_meV": 0}, "ground_state": {"method": "r²SCAN+rVV10", "program": "dft", "energy_above_hull_meV_per_atom": 189, "magnetic_order": "none"}, "notes_on_the_results": {"notes": ["Without the coupling, neither edge is a threefold level that lies clear of the other bands, so no split-off energy is given.", "Spins at the valence edge: the band's two branches lie within 1 meV of each other. Near the zone-boundary point k = (0, 0, 0.5) they have no splitting that is linear in k, or one with a coefficient under 0.05 eV Å. The fit gives about 0.005, which is too small to be resolved here.", "Spins at the conduction edge: the band's two branches lie within 1 meV of each other. At the zone-boundary point k = (0.5, 0.5, 0) the level is fourfold, or nearly, so no one linear coefficient describes it.", "The remaining notes are on the crystal's structure and ground state.", "The crystal's relaxation moved far from the starting structure.", "Its volume ends 7% smaller than in the measured structure from which it began. The calculation leaves out thermal and zero-point expansion."]}, "run_times": {"this_property": ["r²SCAN single point, 2 runs (72 atoms): 17 s (18 k-points) and 33 s (54 k-points) on 16 vCPUs (AMD EPYC).", "r²SCAN single point with band energies, 2 runs (72 atoms, 18 k-points, bands at 60 k-points): 44 to 54 s each on 16 vCPUs (AMD EPYC).", "r²SCAN+SOC single point with band energies (72 atoms, 18 k-points, with a search for the band edges over many further k-points): 3.9 min on 16 vCPUs (AMD EPYC).", "Together these used 1.7 vCPU-hours."]}}